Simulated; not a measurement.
{"formula": "Nd2Zn6Ge3", "space_group": "P-62m", "property": "surface energy and work function", "of": {"face": "(1 1 -2 1)", "terminations": ["half a plane of Zn, with Ge at 0.32 Å beneath it as cut", "half a plane of Zn, with 4 Zn at 1.18 Å beneath it as cut"]}, "method": {"name": "r²SCAN on a slab", "program": "our DFT code", "known_error": "In our r²SCAN tests, work functions were 0.2 eV too low on average and up to 0.7 (37 faces of 16 crystals), and five elements' mean surface energies within 21% of measurement; compounds' are untested."}, "notes": ["The surface stress is rough: in our test on one face of a metal, it went from 0.8 to 1.9 N/m with the mesh and the thickness.", "The cut leaves half of one plane on each side, and a face that ends in a whole plane can have very different values.", "The cut breaks 12.3 Nd–Zn (3.23 to 3.40 Å), 9.5 Zn–Zn (2.48 to 2.81 Å), 8.2 Nd–Ge (3.13 Å) and 8.2 Zn–Ge (2.51 to 2.61 Å) bonds per nm², for the two new faces together.", "The slab's two sides differ, so its energy and stress are their means, and any pair of numbers is in the order of the terminations.", "The slab is bare and stoichiometric. A learned potential (PET-OMat) chose its cut and starting positions, from which r²SCAN relaxed it, with its middle held. A reconstruction may have been missed, and no other thickness was tried.", "The remaining notes are on the crystal's structure and ground state.", "Nd is calculated as trivalent, with its 4f electrons held in the core, so their moment and levels are left out. Its PAW file is pslibrary's, regenerated with an added f projector that was set by agreement with VASP."], "structure": {"cell": {"a": 7.597, "c": 4.081}, "sites": [["Nd", "2c", "1/3", "2/3", 0], ["Zn", "3f", 0.1884, 0, 0], ["Zn", "3g", 0.7108, 0, 0.5], ["Ge", "3g", 0.3802, 0, 0.5]], "relaxed_in": "r²SCAN", "starting_structure": "a measured one from the Crystallography Open Database", "slab": {"atoms": 88, "thickness_A": 11.1, "surface_cell": {"a": 8.62, "b": 17.25, "gamma": 80.6}}}, "values": {"mean_surface_energy_J_per_m2": 1.09, "work_function_eV": [4.45, 4.01], "mean_tensile_surface_stress_averaged_over_directions_N_per_m": 1.2, "outer_atoms_move_out_from_slab_middle_A": [{"Zn": -0.52}, {"Zn": 0.17}]}, "ground_state": {"method": "r²SCAN", "program": "our DFT code", "energy_above_hull_meV_per_atom": 0, "magnetic_order_without_4f_moments": "none"}, "notes_on_the_results": {"notes": ["Another cut of this face gives 1.0 J/m², as the mean of its two sides."]}, "run_times": {"this_property": ["The learned potential PET-OMat, first guess at the structure, which DFT may not use (11 atoms): 7 s on 4 vCPUs (AMD EPYC).", "The learned potential PET-OMat, screening and relaxations of candidate slabs, 3 runs (at most 112 atoms): from 26 s (1 face) to 2.4 min (11 faces) on 16 vCPUs, summing to 3.6 min.", "Our DFT code, r²SCAN relaxation in a fixed cell (44 atoms, 25 k-points, cell with vacuum, 6 steps): 7 s on one H100 GPU.", "Our DFT code, r²SCAN relaxation in a fixed cell, 3 runs (cell with vacuum): from 34 s (33 atoms, 25 k-points, 5 steps) to 9.8 min (88 atoms, 15 k-points, 8 steps) on 16 vCPUs, summing to 11 min.", "Our DFT code, r²SCAN single point, 4 runs: from 43 s (11 atoms, 1,024 k-points) to 5.3 min (44 atoms, 49 k-points, cell with vacuum) on 4 vCPUs, summing to 9.5 min.", "Our DFT code, r²SCAN single point, 2 runs: 9 s (22 atoms, 672 k-points) and 14 s (88 atoms, 28 k-points, cell with vacuum) on one H100 GPU.", "Our DFT code, r²SCAN single point, 2 runs (cell with vacuum): 35 s (33 atoms, 64 k-points) and 79 s (22 atoms, 112 k-points) on 16 vCPUs (Intel Xeon).", "Together these used 5.0 vCPU-hours and 30 s of an H100.", "These runs were for 4 cuts of its faces together."]}}